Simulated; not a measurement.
{"material": "amorphous Si₇₇Zr₁₈B₅ oxynitride with 26% N", "nominal_atomic_percent": {"B": 1.82, "N": 16.54, "O": 47.07, "Si": 28.02, "Zr": 6.55}, "how_its_cells_were_made": "The learned potential PET-MAD-S 1.6 cooled 6 melts of about 98 atoms (starting temperature 4000 to 4400 K) at 110 to 120 K/ps, with its pressure corrected to DFT's, to 45% of their starting temperature, and then to 300 K in a few ps. VASP, in r²SCAN+rVV10 without spin, then relaxed each glass's atoms and volume at 0 K. Springs kept the hot anions from pairing. So fast a quench leaves more disorder than a real glass has, and the composition may really crystallise or unmix.", "caution": "Some of these results are doubtful; see the notes after them.", "cells": 6, "density": {"method": "The volume that VASP's r²SCAN+rVV10 gave after the learned potential's quench.", "known_error": "It was 4% from the measured density (root mean square) in 45 oxide glasses and dense films.", "g_per_cm3": 3.02}, "thermal_conductivity": {"method": "Calculated by the harmonic theory of Allen and Feldman, in r²SCAN+rVV10 without spin, by our plane-wave PAW DFT code. That relaxed each cell's atoms again at its volume, to 0.003 eV/Å, and found its force constants by perturbation theory, at 500 eV and Γ. They were interpolated to 4×4×4 wavevectors, with the long-ranged forces of the Born charges. A mode's diffusivity sums its couplings to the others by the heat flux, and we gave that sum's delta function a Gaussian's standard deviation of 1.6 meV, which is four spacings of the lower half of the modes. The modes have Bose–Einstein statistics, and the structure is frozen at every temperature. Anharmonicity, the long free paths of sound waves, any electrons' heat and a film's interfaces are left out.", "known_error": "It usually reads low, and it failed its check on films. For about 55 bulk oxide glasses at room temperature, it gave a median 0.8 of the measured value, and 0.65 to 1.1 for eight in ten. About a quarter of those were measured as diffusivities, which we multiplied by our own heat capacities. For 19 oxide and nitride films the median was 0.8 too, but that range was 0.5 to 1.6, and it predicted the changes between one laboratory's films no better than assuming none. In–Zn and In–Ga–Zn oxides read 0.45 to 0.75, and no oxide of Hf or Zr could be checked. Other temperatures are nearly unchecked, and the cold values can be much lower still, as Si₃N₄'s was at 100 K.", "numerical_tests": "In tests on three to fourteen oxide cells each, other k-points, a higher cutoff or HSE06 moved the value at 300 K by under 2%. Twice the atoms moved Al₂O₃'s by 2%, and SiO₂'s by −1 ± 8%. VASP's force constants, with our own sum, agreed within 3% in two cells.", "cautions": ["Some of these results are doubtful; see the notes after them."], "at_300_k_w_per_m_k": 0.842, "its_standard_error_over_the_cells": 0.02, "by_cell_at_300_k_w_per_m_k": {"1": 0.758, "2": 0.838, "3": 0.881, "4": 0.903, "5": 0.818, "6": 0.853}, "thermal_diffusivity_at_300_k_mm2_per_s": 0.441, "by_temperature_w_per_m_k": {"100 K": 0.394, "150 K": 0.561, "200 K": 0.682, "250 K": 0.773, "300 K": 0.842, "400 K": 0.939, "500 K": 1.0, "600 K": 1.04}, "notes_on_the_results": {"cautions": ["In cell 3, halving or doubling the Gaussian changes the value at 100 K by 11%."]}}, "minimum_thermal_conductivity": {"method": "Cahill and Pohl's formula, for comparison, with the speeds of sound from Voigt's averages of VASP's r²SCAN+rVV10 elastic constants. For those a learned potential proposed how the ions follow a strain.", "known_error": "For about 75 oxides and nitrides, the value at 300 K was a median 1.0 times the measured one, and 0.7 to 1.6 for eight in ten. Such cells' Young's moduli average about a fifth under the measured ones, so the speeds are probably a tenth low.", "longitudinal_and_transverse_speeds_km_per_s": [6.42, 3.71], "at_300_k_w_per_m_k": 1.2, "at_high_temperature_w_per_m_k": 1.4}, "thermodynamics": {"method": "Our harmonic sums over the same r²SCAN+rVV10 modes of our DFT code, at constant volume.", "known_error": "They weren't checked against measurements. They leave out anharmonicity, expansion, the glass transition and the configurational entropy.", "heat_capacity_j_per_g_k": {"100 K": 0.214, "150 K": 0.346, "200 K": 0.458, "250 K": 0.554, "300 K": 0.633, "400 K": 0.752, "500 K": 0.831, "600 K": 0.884}, "vibrational_entropy_at_300_k_j_per_k_and_mole_of_atoms": 13.8, "zero_point_energy_mev_per_atom": 101.0}, "vibrations": {"method": "Our sums over the same harmonic r²SCAN+rVV10 modes and Allen–Feldman diffusivities of our DFT code, with the cells pooled. A participation ratio is 1 where all atoms share a mode's energy equally.", "known_error": "They weren't checked against measurements. In four cells of various glasses, VASP's wavenumbers agreed within about 5 cm⁻¹ (root mean square). So small a cell describes the lowest band poorly, and overstates a localised mode's participation ratio.", "columns": ["per cent of the modes", "their mean diffusivity in mm²/s", "per cent of the conductivity at 300 K", "their mean participation ratio at Γ", "per cent of the infrared intensity at Γ, by the Born charges of every cell"], "by_wavenumber_per_cm": {"0 to 100": [4.6, 0.905, 15.5, 0.29, 0.2], "100 to 200": [12.0, 0.622, 26.7, 0.4, 1.0], "200 to 300": [12.9, 0.477, 20.5, 0.44, 2.2], "300 to 400": [12.4, 0.395, 14.6, 0.44, 4.6], "400 to 500": [11.2, 0.321, 9.4, 0.43, 8.4], "500 to 600": [8.1, 0.265, 4.7, 0.34, 7.0], "600 to 700": [6.7, 0.242, 2.9, 0.29, 6.4], "700 to 800": [6.8, 0.221, 2.1, 0.25, 8.4], "800 to 900": [5.8, 0.153, 1.0, 0.18, 12.7], "900 to 1000": [6.4, 0.189, 1.0, 0.16, 19.6], "1000 to 1100": [6.6, 0.246, 1.0, 0.19, 17.0], "1100 to 1200": [4.7, 0.264, 0.6, 0.14, 8.0], "1200 to 1300": [1.2, 0.115, 0.0, 0.05, 2.2], "1300 to 1400": [0.3, 0.047, 0.0, 0.03, 0.9], "1400 to 1500": [0.1, 0.019, 0.0, 0.02, 0.4], "1500 to 1600": [0.1, 0.069, 0.0, 0.02, 0.3], "1900 to 2000": [0.1, 0.04, 0.0, 0.02, 0.3]}}, "dielectric_response": {"method": "Perturbation theory in r²SCAN+rVV10 by our DFT code, on a shifted 2×2×2 mesh, with the ions' part from the harmonic modes at Γ. One soft mode can dominate that part in a cell, so these are medians over every cell.", "known_error": "These weren't themselves checked against measurements. In 356 oxide cells both constants were a median 2% above those of a method in VASP, whose static constant erred by about 25% against measured oxides. That one was 1.6 to 1.8 times too high for five of nine films with much La or Zr, and only 0.4 to 0.6 of the four highest measured constants, those of Nb₂O₅, SrTa₂O₆, LaLuO₃ and a bismuth borate.", "electronic_dielectric_constant": 3.04, "static_dielectric_constant": 7.14, "mean_born_charges_e": {"B": 2.01, "N": -2.23, "O": -1.89, "Si": 3.34, "Zr": 4.41}}, "notes_on_the_results": {"caution": ["In these cells, as last relaxed in r²SCAN+rVV10 by our DFT code, boron has only two neighbours within 2 Å at 2 of 11 sites. The learned potential's fast quench often leaves such atoms, which a real glass needn't have. In r²SCAN+rVV10, cells with them typically have a harmonic mode at 1,800 to 2,100 cm⁻¹, which cells without them lack."]}, "run_times": ["r²SCAN+rVV10 relaxation, perturbation theory with a field and Allen–Feldman sums in our DFT code, 6 runs (96 to 99 atoms): 360 to 508 s each on 16 vCPUs (AMD EPYC)."]}